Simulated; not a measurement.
{"subject": "A step of wet etching: the Si–N bond of SiH(OH)₂–NHSiH₃, attacked in water by water, helped by H₃PO₄, with 3 further water molecules", "context": "The cluster is a free molecule that stands for one site of silicon nitride, with no lattice to hold it. The etchant is met in hot phosphoric acid. Clusters and etchants are crossed systematically, so this needn't be a workable etch, and one step's rate isn't a film's etch rate.", "cluster_smiles": "O[SiH:1](O)[NH:2][SiH3]", "etchant_smiles": "[OH2:3].OP(O)(O)=O", "numbered_atoms": "1 is the centre, 2 leaves it, and 3 or an atom like it attacks. Protons on N, O, S and halogens are free to move, so the names are of the starting forms.", "total_charge": 0, "method": {"search": "A learned potential (OrbMol-v2), with a correction for the solvent that we fitted to DFT, searched at random for the complexes, intermediates and saddles, with protons passing directly or by way of the other molecules. It kept only paths on which the named etchant breaks the named bond, though a water may bind the centre too, and which leave the cluster's other bonds whole. So an attack by another of the molecules, on another bond or on a capping group may be faster. Most of that search ran on a quicker network that we taught to copy the potential, which then refined the lowest. All structures are closed shells, so no path by way of radicals, or of the solid's own electrons and holes, was searched.", "structures_and_vibrations": "B3LYP-D4 in PySCF, in a C-PCM continuum of water with SMD's radii (but at least 2 Å for metals), then converged the lowest candidates, followed each saddle downhill to both its ends by relaxations in short steps, and gave the vibrations, by differences of its forces. Its basis is def2-SVP on H to F, and def2-TZVP on heavier atoms without the main groups' f functions, with diffuse functions on N, chalcogens and halogens. Every structure, vibration and energy here is from DFT or beyond. ", "energies": "Final energies are single points by PySCF, in the def2-TZVPD basis with density fitting, in SMD's continuum of water at 25 °C, with SMD18's radii for Br and I and at least 2 Å for each metal. Elements past Kr have def2's scalar-relativistic core potentials, and there is no other relativity, no spin–orbit coupling and no counterpoise correction. The second continuum is C-PCM, with 1.2 times the van der Waals radii (1.32 Å for H, and at least 2.4 Å for metals) and no surface tensions. The values in a vacuum are on the same structures. There most ions with two or more negative charges don't bind their last electrons, which only the basis holds in. CCSD(T) is a composite estimate of its basis limit in a vacuum, with ωB97M-V's solvation energy added: Hartree–Fock in quadruple zeta, MP2's correlation extrapolated from triple and quadruple zeta (both by PySCF), and Psi4's DLPNO-CCSD(T) less its local MP2 in triple zeta, with its normal cut-offs, but for a tight one on pairs and looser ones on triples. The bases are jun-cc-pV(n+d)Z for H, B to F and Al to Cl, cc-pwCVnZ for the d block, and aug-cc-pwCVnZ less its highest diffuse shell for the heavier p block, with core potentials from Cu on. The d block's outer cores and the heavier p block's d shells are correlated, and other cores are frozen. On 14 small reactions of ours, the local approximation was 0.014 eV (0.6% of their mean size) from canonical CCSD(T) on average, and at most 0.04 eV (3%), and bound every complex a little too weakly.", "charges_and_bond_orders": "Charges, Wiberg's bond orders (both in intrinsic atomic orbitals) and frontier levels are ωB97M-V's in SMD. Atoms are numbered by their lines in that point's own structure, and angles are in degrees.", "free_energies": "A free energy adds to each method's energy the zero-point and thermal terms of a rigid rotor and harmonic oscillator, with Grimme's free-rotor entropy for soft modes, at 1 mol/L. Each state is the lowest arrangement that was found for it, with no symmetry number or entropy of conformers, so values are for one bond. Changes of conformer and of hydrogen bonds, the moves of protons away from an intermediate's centre or within the reactants' and products' complexes, and a metal's uptake of water are all taken to be fast.", "barriers_and_rates": "The barrier is the largest rise in free energy along the path, from the separate reactants, their complex, or any intermediate that is reached before that rise's top. B3LYP-D4, with estimated thermal terms, judges which minima off the path are so reached. But where such a minimum seemed deep enough to raise the barrier, and its way in lay within about 30 kJ/mol of that top, ωB97M-V at 25 °C settles it for all methods. Every method's barrier is along the path that is lowest by ωB97M-V, which needn't be its own lowest. Rates are Eyring's, with no tunnelling or recrossing. The continuum is that of pure water at 25 °C at every temperature, which is a rough stand-in for a hot or concentrated bath, and its own entropy is counted in the energy. Bringing molecules together costs a gas's entropy here, so a barrier from the separate reactants probably grows too fast with temperature, by roughly 15 kJ/mol in 100 K, and these rates give no reliable activation energy."}, "known_errors": "These calculations missed their check against measurements, in every method. On 31 measured rates of molecules in water, ωB97M-V's barriers are 13 kJ/mol (17%) off on average, which is over a hundredfold in rate. It orders 49 of 53 clearly different pairs of molecules' rates rightly, but its differences are about as far off as the measured ones are large. Against 19 etch rates of Si, Ge and their compounds, each taken as one site's barrier, it's 27 kJ/mol (30%) off, and orders only 16 of 21 clear pairs rightly, so it doesn't predict selectivities. Its 22 activation energies are 30 kJ/mol (51%) too low on average. No molecule tested an oxidation, fluoride's attack on Si, or any bond of Si or Ge but Si–O, and nothing tested HfO₂, ZrO₂, a low-k film or any III–V compound but AlN. For Si–N bonds, ωB97M-V's barriers are 38 kJ/mol (40%) too low on average against six etch rates of silicon nitride, and they wrongly make it faster than silica in dilute HF. Water's own path also runs in such a bath, so a barrier above water's doesn't mean that this etchant slows the step. In our own tests, three new searches in place of the one, with an earlier and less thorough way of following them up, moved 102 barriers by 4 kJ/mol (6%) on average, 13 of them by over 10, and by at most 26. Converging and vibrating the structures again in a triple-zeta basis on every atom moved 21 smaller cases' barriers by 1.2 kJ/mol (1.4%) on average, and by at most 4. The forces leave out the grid's response. Adding it, on a finer grid, moved 34 structures' free energies by 0.3 kJ/mol on average (0.4% of a typical barrier), and by at most 3.", "separate_reactants": {"about": "The zero of every level is the cluster alone at 1 mol/L, and the etchant together with its waters at 1 mol/L, each in the continuum.", "cluster": {"centre": "Si2", "centre's_charge": 1.65, "centre's_neighbours": [{"atoms": "Si2–N4", "group": "NH(Si), which leaves", "length_ang": 1.708, "bond_order": 0.79, "charge": -1.21, "hydrogen_bonds_accepted": 0}, {"atoms": "Si2–O1", "group": "OH", "length_ang": 1.649, "bond_order": 0.76, "charge": -0.91, "hydrogen_bonds_accepted": 0, "angle_from_the_leaving_atom": 112}, {"atoms": "Si2–O3", "group": "OH", "length_ang": 1.65, "bond_order": 0.73, "charge": -0.92, "hydrogen_bonds_accepted": 0, "angle_from_the_leaving_atom": 103}, {"atoms": "Si2–H7", "group": "H", "length_ang": 1.475, "bond_order": 0.84, "charge": -0.22, "angle_from_the_leaving_atom": 116}], "highest_filled_eV": -9.888, "lowest_empty_eV": 0.871}, "etchant_with_its_waters": {"molecules": "H₃PO₄ + 4 H₂O", "highest_filled_eV": -11.133}}, "mechanism": "associative: the centre takes a new group, and the bond breaks afterwards", "lowest_path_found": [{"point": "the reactants' complex", "molecules": "Si₂H₇NO₂ + H₃PO₄ + 4 H₂O", "free_energy_at_25_C_kJ_per_mol": {"ωB97M-V": 17.9, "PBE0-D3(BJ)": 6.5, "r²SCAN-D4": 6.8, "LC-ωPBE-D3(BJ)": 13.9, "ωB97M-V in C-PCM": 16.8}, "energy_without_thermal_terms_by_ωB97M-V_kJ_per_mol": -46.5, "centre": "Si2", "centre's_charge": 1.62, "centre's_neighbours": [{"atoms": "Si2–N4", "group": "NH(Si), which leaves", "length_ang": 1.75, "bond_order": 0.7, "charge": -1.18, "hydrogen_bonds_accepted": 1}, {"atoms": "Si2–O1", "group": "OH", "length_ang": 1.636, "bond_order": 0.78, "charge": -0.93, "hydrogen_bonds_accepted": 0, "angle_from_the_leaving_atom": 107}, {"atoms": "Si2–O3", "group": "OH", "length_ang": 1.637, "bond_order": 0.79, "charge": -0.92, "hydrogen_bonds_accepted": 0, "angle_from_the_leaving_atom": 110}, {"atoms": "Si2–H16", "group": "H", "length_ang": 1.472, "bond_order": 0.86, "charge": -0.2, "angle_from_the_leaving_atom": 112}]}, {"point": "saddle 1", "what": "Between the two ends of its descents, Si2–O12 forms.", "unstable_mode_per_cm": "99i", "that_mode_mostly_changes": ["Si2–O12"], "free_energy_at_25_C_kJ_per_mol": {"ωB97M-V": 46.2, "PBE0-D3(BJ)": 42.9, "r²SCAN-D4": 39.9, "LC-ωPBE-D3(BJ)": 45.2, "ωB97M-V in C-PCM": 46.1}, "energy_without_thermal_terms_by_ωB97M-V_kJ_per_mol": -31.8, "centre": "Si2", "centre's_charge": 1.59, "centre's_neighbours": [{"atoms": "Si2–N4", "group": "NH₂(Si), which leaves", "length_ang": 1.903, "bond_order": 0.51, "charge": -0.95, "hydrogen_bonds_accepted": 0}, {"atoms": "Si2–O1", "group": "OH", "length_ang": 1.626, "bond_order": 0.81, "charge": -0.93, "hydrogen_bonds_accepted": 0, "angle_from_the_leaving_atom": 99}, {"atoms": "Si2–O3", "group": "OH", "length_ang": 1.634, "bond_order": 0.77, "charge": -0.91, "hydrogen_bonds_accepted": 1, "angle_from_the_leaving_atom": 99}, {"atoms": "Si2–O12", "group": "OH₂", "length_ang": 2.322, "bond_order": 0.2, "charge": -0.72, "hydrogen_bonds_accepted": 0, "angle_from_the_leaving_atom": 176}, {"atoms": "Si2–H16", "group": "H", "length_ang": 1.462, "bond_order": 0.86, "charge": -0.18, "angle_from_the_leaving_atom": 98}]}, {"point": "intermediate 1", "what": "an adduct", "molecules": "Si₂H₁₀NO₃⁺ + H₂PO₄⁻ + 3 H₂O", "free_energy_at_25_C_kJ_per_mol": {"ωB97M-V": 25.6, "PBE0-D3(BJ)": 23.2, "r²SCAN-D4": 16.9, "LC-ωPBE-D3(BJ)": 22.8, "ωB97M-V in C-PCM": 27.7}, "energy_without_thermal_terms_by_ωB97M-V_kJ_per_mol": -54.8, "centre": "Si2", "centre's_charge": 1.61, "centre's_neighbours": [{"atoms": "Si2–N4", "group": "NH₂(Si), which leaves", "length_ang": 1.978, "bond_order": 0.43, "charge": -0.94, "hydrogen_bonds_accepted": 0}, {"atoms": "Si2–O1", "group": "OH₂", "length_ang": 1.887, "bond_order": 0.44, "charge": -0.72, "hydrogen_bonds_accepted": 0, "angle_from_the_leaving_atom": 178}, {"atoms": "Si2–O3", "group": "OH", "length_ang": 1.655, "bond_order": 0.73, "charge": -0.9, "hydrogen_bonds_accepted": 1, "angle_from_the_leaving_atom": 88}, {"atoms": "Si2–O14", "group": "OH", "length_ang": 1.657, "bond_order": 0.74, "charge": -0.91, "hydrogen_bonds_accepted": 0, "angle_from_the_leaving_atom": 88}, {"atoms": "Si2–H16", "group": "H", "length_ang": 1.472, "bond_order": 0.82, "charge": -0.23, "angle_from_the_leaving_atom": 90}]}, {"point": "saddle 2", "what": "Between the two ends of its descents, H24 moves from O1 to O7.", "unstable_mode_per_cm": "690i", "that_mode_mostly_changes": ["O1–H24", "O7–H24"], "free_energy_at_25_C_kJ_per_mol": {"ωB97M-V": 16.3, "PBE0-D3(BJ)": 11.9, "r²SCAN-D4": 3.7, "LC-ωPBE-D3(BJ)": 12.4, "ωB97M-V in C-PCM": 14.7}, "energy_without_thermal_terms_by_ωB97M-V_kJ_per_mol": -54.6, "note": "By ωB97M-V, with the thermal terms, it lies under a neighbouring minimum, and so is no barrier from that side.", "centre": "Si2", "centre's_charge": 1.6, "centre's_neighbours": [{"atoms": "Si2–N4", "group": "NH₂(Si), which leaves", "length_ang": 2.021, "bond_order": 0.4, "charge": -0.94, "hydrogen_bonds_accepted": 0}, {"atoms": "Si2–O1", "group": "OH", "length_ang": 1.81, "bond_order": 0.51, "charge": -0.79, "hydrogen_bonds_accepted": 1, "angle_from_the_leaving_atom": 178}, {"atoms": "Si2–O3", "group": "OH", "length_ang": 1.666, "bond_order": 0.71, "charge": -0.9, "hydrogen_bonds_accepted": 1, "angle_from_the_leaving_atom": 86}, {"atoms": "Si2–O14", "group": "OH", "length_ang": 1.665, "bond_order": 0.73, "charge": -0.92, "hydrogen_bonds_accepted": 0, "angle_from_the_leaving_atom": 86}, {"atoms": "Si2–H16", "group": "H", "length_ang": 1.476, "bond_order": 0.82, "charge": -0.23, "angle_from_the_leaving_atom": 88}], "other_changing_bonds": [{"atoms": "O1–H24", "length_ang": 1.213, "bond_order": 0.41}, {"atoms": "O7–H24", "length_ang": 1.201, "bond_order": 0.42}]}, {"point": "intermediate 2", "what": "an adduct", "molecules": "Si₂H₉NO₃ + H₃PO₄ + 3 H₂O", "free_energy_at_25_C_kJ_per_mol": {"ωB97M-V": 15.3, "PBE0-D3(BJ)": 11.3, "r²SCAN-D4": 6.4, "LC-ωPBE-D3(BJ)": 11.6, "ωB97M-V in C-PCM": 11.5}, "energy_without_thermal_terms_by_ωB97M-V_kJ_per_mol": -56.3, "centre": "Si2", "centre's_charge": 1.6, "centre's_neighbours": [{"atoms": "Si2–N4", "group": "NH₂(Si), which leaves", "length_ang": 2.076, "bond_order": 0.36, "charge": -0.94, "hydrogen_bonds_accepted": 0}, {"atoms": "Si2–O1", "group": "OH", "length_ang": 1.761, "bond_order": 0.57, "charge": -0.86, "hydrogen_bonds_accepted": 1, "angle_from_the_leaving_atom": 175}, {"atoms": "Si2–O3", "group": "OH", "length_ang": 1.657, "bond_order": 0.75, "charge": -0.94, "hydrogen_bonds_accepted": 0, "angle_from_the_leaving_atom": 86}, {"atoms": "Si2–O14", "group": "OH", "length_ang": 1.685, "bond_order": 0.66, "charge": -0.88, "hydrogen_bonds_accepted": 1, "angle_from_the_leaving_atom": 84}, {"atoms": "Si2–H16", "group": "H", "length_ang": 1.478, "bond_order": 0.82, "charge": -0.23, "angle_from_the_leaving_atom": 85}]}, {"point": "saddle 3", "what": "Between the two ends of its descents, Si2–N4 breaks.", "unstable_mode_per_cm": "143i", "that_mode_mostly_changes": ["Si2–N4"], "free_energy_at_25_C_kJ_per_mol": {"ωB97M-V": 17.1, "PBE0-D3(BJ)": 14.8, "r²SCAN-D4": 10.4, "LC-ωPBE-D3(BJ)": 17.5, "ωB97M-V in C-PCM": 14.1}, "energy_without_thermal_terms_by_ωB97M-V_kJ_per_mol": -49.7, "centre": "Si2", "centre's_charge": 1.64, "centre's_neighbours": [{"atoms": "Si2–N4", "group": "NH₂(Si), which leaves", "length_ang": 2.489, "bond_order": 0.18, "charge": -0.98, "hydrogen_bonds_accepted": 0}, {"atoms": "Si2–O1", "group": "OH", "length_ang": 1.712, "bond_order": 0.63, "charge": -0.87, "hydrogen_bonds_accepted": 1, "angle_from_the_leaving_atom": 174}, {"atoms": "Si2–O3", "group": "OH", "length_ang": 1.637, "bond_order": 0.77, "charge": -0.92, "hydrogen_bonds_accepted": 0, "angle_from_the_leaving_atom": 82}, {"atoms": "Si2–O14", "group": "OH", "length_ang": 1.667, "bond_order": 0.69, "charge": -0.88, "hydrogen_bonds_accepted": 1, "angle_from_the_leaving_atom": 80}, {"atoms": "Si2–H16", "group": "H", "length_ang": 1.465, "bond_order": 0.85, "charge": -0.2, "angle_from_the_leaving_atom": 76}]}, {"point": "the products' complex", "molecules": "H₂PO₄⁻ + SiH₄O₃ + SiH₆N⁺ + 3 H₂O", "free_energy_at_25_C_kJ_per_mol": {"ωB97M-V": -30.5, "PBE0-D3(BJ)": -34.9, "r²SCAN-D4": -38.4, "LC-ωPBE-D3(BJ)": -33.9, "ωB97M-V in C-PCM": -24.3}, "energy_without_thermal_terms_by_ωB97M-V_kJ_per_mol": -99.3, "centre": "Si2", "centre's_charge": 1.67, "centre's_neighbours": [{"atoms": "Si2–N4", "group": "NH₃(Si), which leaves", "length_ang": 4.053, "bond_order": 0, "charge": -0.79, "hydrogen_bonds_accepted": 0}, {"atoms": "Si2–O1", "group": "OH", "length_ang": 1.623, "bond_order": 0.81, "charge": -0.94, "hydrogen_bonds_accepted": 0}, {"atoms": "Si2–O3", "group": "OH", "length_ang": 1.638, "bond_order": 0.77, "charge": -0.93, "hydrogen_bonds_accepted": 1}, {"atoms": "Si2–O14", "group": "OH", "length_ang": 1.665, "bond_order": 0.69, "charge": -0.9, "hydrogen_bonds_accepted": 1}, {"atoms": "Si2–H16", "group": "H", "length_ang": 1.471, "bond_order": 0.85, "charge": -0.21}]}], "barrier": {"at_25_C_kJ_per_mol": {"ωB97M-V": 46.2, "PBE0-D3(BJ)": 42.9, "r²SCAN-D4": 39.9, "LC-ωPBE-D3(BJ)": 45.2, "ωB97M-V in C-PCM": 46.1}, "range_over_the_methods_kJ_per_mol": 6.3, "that_range_as_percent_of_ωB97M-V's_barrier": 14, "by_ωB97M-V_it_runs": "from the separate reactants to saddle 1", "its_parts_by_ωB97M-V_kJ_per_mol": {"energy_in_a_vacuum": -73.9, "the_continuum": 42.0, "zero_point_energy": 18.7, "thermal_enthalpy": -4.5, "minus_T_times_entropy": 63.7}, "the_same_rise_by_the_structures'_B3LYP-D4_kJ_per_mol": 41.4}, "rates": [{"celsius": 25, "barrier_by_ωB97M-V_kJ_per_mol": 46.2, "log10_of_the_rate_per_second_with_1_mol_per_L_of_etchant": {"ωB97M-V": 4.7, "PBE0-D3(BJ)": 5.3, "r²SCAN-D4": 5.8, "LC-ωPBE-D3(BJ)": 4.9, "ωB97M-V in C-PCM": 4.7}, "log10_of_the_dilute_rate_constant_from_the_separate_reactants_by_ωB97M-V_L_per_mol_s": 4.7}, {"celsius": 80, "barrier_by_ωB97M-V_kJ_per_mol": 58.0, "log10_of_the_rate_per_second_with_1_mol_per_L_of_etchant": {"ωB97M-V": 4.3, "PBE0-D3(BJ)": 4.8, "r²SCAN-D4": 5.2, "LC-ωPBE-D3(BJ)": 4.4, "ωB97M-V in C-PCM": 4.3}}, {"celsius": 160, "barrier_by_ωB97M-V_kJ_per_mol": 75.4, "log10_of_the_rate_per_second_with_1_mol_per_L_of_etchant": {"ωB97M-V": 3.9, "PBE0-D3(BJ)": 4.3, "r²SCAN-D4": 4.6, "LC-ωPBE-D3(BJ)": 4.0, "ωB97M-V in C-PCM": 3.9}}], "net_reaction": {"about": "That bond's reaction with the neutral reagent, between separate molecules in the continuum with no explicit water, each at 1 mol/L but for water, which is pure. Against eight measured equilibria, ωB97M-V's net reactions are 28 kJ/mol (109%) too favourable for the four in which HF replaces a borate's OH, and 6 (47%) off on average for the rest.", "smiles": "O + O[SiH](O)N[SiH3] >> N[SiH3] + O[SiH](O)O", "free_energy_at_25_C_kJ_per_mol": {"ωB97M-V": -37.7, "PBE0-D3(BJ)": -35.0, "r²SCAN-D4": -39.5, "LC-ωPBE-D3(BJ)": -34.2, "CCSD(T)": -36.0, "ωB97M-V in C-PCM": -41.7}, "energy_without_thermal_terms_by_ωB97M-V_kJ_per_mol": -22.7}, "other_saddles_or_held_points": {"about": "These are the structures' own B3LYP-D4 energies, with no thermal terms, above the reactants' complex. None is on the paths above.", "list": [{"between": ["the products' complex", "intermediate 1"], "is_a_saddle": true, "energy_kJ_per_mol": 32.3, "changing_bonds_ang": ["Si–N 2.12", "O–H 1.16", "O–H 1.26"]}]}, "starts_in_the_search": 10155, "series": ["Si(OH)₂R–NHSiH₃, in which what changes is the group R on the centre", "SiH(OH)₂–NHSiH₃ with each etchant"], "structures_ang": {"the separate cluster": ["O 0.982 -0.563 -2.240", "Si -0.048 -0.750 -0.965", "O -1.412 0.172 -1.075", "N 0.648 -0.229 0.505", "Si -0.038 0.747 1.766", "H 1.426 0.293 -2.352", "H -0.391 -2.183 -1.034", "H -2.083 -0.057 -1.736", "H 1.610 -0.528 0.670", "H -1.376 0.244 2.165", "H -0.198 2.170 1.367", "H 0.881 0.684 2.928"], "the reactants' complex": ["O 1.106 2.375 1.589", "Si 1.636 1.993 0.089", "O 0.459 1.890 -1.044", "N 2.460 0.456 0.228", "Si 3.268 -0.059 1.706", "O -1.614 -3.113 -2.905", "O -1.035 -1.382 1.586", "P -0.787 -1.413 0.043", "O 0.748 -1.643 -0.223", "O -1.472 -2.734 -0.396", "O -1.276 -0.173 -0.651", "O -1.705 -0.448 -3.379", "O -1.028 1.017 2.566", "O -2.808 1.686 0.693", "H 0.353 1.877 1.998", "H 2.535 3.074 -0.346", "H -0.198 1.156 -0.962", "H 1.345 -0.841 -0.060", "H 4.172 0.984 2.252", "H 4.056 -1.269 1.378", "H 2.242 -0.382 2.722", "H -1.610 -2.172 -3.228", "H -0.809 -3.518 -3.265", "H -1.007 -0.463 2.025", "H 3.006 0.230 -0.611", "H -1.504 -2.923 -1.416", "H -0.947 -0.071 -3.853", "H -1.538 -0.248 -2.430", "H -1.287 1.130 3.493", "H -1.764 1.396 2.008", "H -2.655 2.550 0.281", "H -2.344 1.039 0.111"], "saddle 1": ["O -0.183 -1.089 -2.070", "Si 0.816 -1.447 -0.838", "O 1.522 -0.227 -0.010", "N -0.469 -1.973 0.464", "Si 0.122 -2.673 2.039", "O 1.971 1.813 -1.760", "O -1.768 1.435 3.347", "P -1.098 1.201 1.911", "O 0.312 0.687 2.073", "O -1.106 2.661 1.292", "O -2.024 0.280 1.153", "O 2.446 -0.957 -2.417", "O -0.604 2.777 -1.262", "O -2.225 0.527 -1.502", "H -0.997 -0.539 -1.897", "H 1.529 -2.720 -0.933", "H 1.071 0.143 0.819", "H -1.092 -2.657 0.011", "H -0.807 -2.235 3.097", "H 1.496 -2.192 2.258", "H 0.094 -4.139 1.861", "H 1.928 1.209 -0.982", "H 2.697 2.429 -1.576", "H -1.212 1.930 3.972", "H -1.098 -1.157 0.681", "H -0.855 2.716 0.308", "H 3.339 -1.204 -2.126", "H 2.478 0.017 -2.516", "H 0.312 2.491 -1.485", "H -1.185 2.038 -1.546", "H -2.291 0.457 -0.512", "H -3.118 0.396 -1.855"], "intermediate 1": ["O -0.071 1.746 0.118", "Si -0.846 0.657 1.451", "O -0.604 -0.754 0.623", "N -1.649 -0.423 2.900", "Si -2.794 -1.740 2.411", "O 1.655 1.858 -4.014", "O 2.225 0.876 -0.473", "P 2.146 -0.330 -1.389", "O 2.952 -0.072 -2.730", "O 2.977 -1.545 -0.794", "O 0.721 -0.760 -1.689", "O -0.668 1.400 -2.473", "O 1.587 -2.427 1.304", "O -2.290 1.463 1.333", "H 2.531 -1.923 0.024", "H 0.202 1.128 2.370", "H 0.785 1.839 -3.554", "H -2.101 0.226 3.557", "H -3.697 -1.978 3.559", "H -1.986 -2.939 2.127", "H -3.561 -1.284 1.238", "H 2.536 0.674 -3.265", "H -0.492 1.756 -0.788", "H 0.909 1.464 -0.082", "H 2.018 2.739 -3.831", "H 1.971 -2.158 2.153", "H -0.281 0.500 -2.304", "H -1.544 1.256 -2.862", "H 0.770 -1.887 1.212", "H -0.874 -0.835 3.436", "H -2.339 2.207 0.716", "H -0.192 -0.733 -0.285"], "saddle 2": ["O -0.080 1.669 0.211", "Si -0.882 0.613 1.443", "O -0.656 -0.820 0.625", "N -1.750 -0.512 2.880", "Si -2.967 -1.704 2.295", "O 1.450 1.953 -4.061", "O 2.065 0.895 -0.579", "P 1.984 -0.311 -1.533", "O 2.765 0.021 -2.860", "O 2.854 -1.493 -0.958", "O 0.557 -0.730 -1.790", "O -0.820 1.522 -2.474", "O 1.610 -2.381 1.196", "O 0.223 1.046 2.612", "H 2.450 -1.877 -0.113", "H -2.171 1.317 1.297", "H 0.594 1.934 -3.570", "H -2.163 0.133 3.565", "H -2.254 -2.943 1.936", "H -3.670 -1.105 1.143", "H -3.922 -1.957 3.397", "H 2.328 0.781 -3.371", "H -0.578 1.803 -0.628", "H 1.014 1.311 -0.171", "H 1.826 2.829 -3.883", "H 2.032 -2.077 2.015", "H -0.473 0.608 -2.318", "H -1.693 1.413 -2.880", "H 0.767 -1.876 1.139", "H -1.004 -0.996 3.396", "H 0.875 1.708 2.342", "H -0.310 -0.774 -0.304"], "intermediate 2": ["O -0.293 1.580 0.457", "Si -1.031 0.282 1.389", "O -1.427 -0.731 0.139", "N -1.789 -1.200 2.630", "Si -1.442 -0.990 4.376", "O 1.235 2.001 -4.603", "O 1.765 1.061 -0.930", "P 1.572 -0.165 -1.891", "O 2.365 0.153 -3.201", "O 2.391 -1.371 -1.322", "O 0.118 -0.459 -2.106", "O -1.156 1.648 -3.338", "O 1.774 -2.167 1.057", "O 0.413 -0.030 2.200", "H 2.123 -1.691 -0.388", "H -2.084 1.135 1.980", "H 0.320 1.986 -4.214", "H -1.425 -2.099 2.291", "H -2.525 -1.629 5.158", "H -1.408 0.459 4.662", "H -0.149 -1.638 4.666", "H 1.956 0.900 -3.772", "H -0.914 2.128 -0.046", "H 0.928 1.309 -0.373", "H 1.587 2.882 -4.402", "H 1.273 -1.453 1.521", "H -0.814 0.846 -2.876", "H -1.870 1.330 -3.911", "H 1.170 -2.926 1.031", "H -2.799 -1.237 2.448", "H 1.094 0.651 2.081", "H -0.956 -0.565 -0.711"], "saddle 3": ["O -0.073 1.935 0.659", "Si -0.888 0.714 1.541", "O -1.374 -0.348 0.393", "N -2.009 -0.931 3.036", "Si -2.049 -2.585 2.454", "O 1.143 1.884 -4.530", "O 1.940 1.277 -0.823", "P 1.698 -0.027 -1.673", "O 2.403 0.199 -3.047", "O 2.562 -1.176 -1.061", "O 0.236 -0.342 -1.771", "O -1.122 1.725 -3.014", "O 1.945 -1.869 1.336", "O 0.430 0.199 2.423", "H 2.304 -1.459 -0.109", "H -1.937 1.493 2.203", "H 0.285 1.961 -4.034", "H -2.940 -0.530 3.174", "H -2.440 -3.547 3.521", "H -0.703 -2.968 1.975", "H -3.044 -2.670 1.363", "H 1.940 0.883 -3.657", "H -0.631 2.576 0.193", "H 1.155 1.568 -0.245", "H 1.539 2.769 -4.506", "H 1.376 -1.177 1.748", "H -0.736 0.977 -2.502", "H -1.225 2.441 -2.369", "H 1.398 -2.671 1.332", "H -1.497 -0.802 3.912", "H 1.141 0.853 2.508", "H -0.827 -0.351 -0.433"], "the products' complex": ["O -1.419 2.234 -2.444", "Si 0.091 2.532 -1.932", "O 0.201 2.990 -0.363", "N 0.068 -1.494 -1.471", "Si 1.495 -2.410 -0.782", "O -0.560 -2.961 3.288", "O -1.610 -0.781 0.597", "P -0.786 0.116 1.497", "O -0.961 -0.342 3.012", "O 0.734 -0.193 1.118", "O -1.061 1.592 1.445", "O -2.999 0.379 -1.399", "O 2.382 1.869 1.012", "O 0.960 1.134 -2.178", "H -2.002 1.533 -2.027", "H 0.650 3.627 -2.740", "H -0.323 2.477 0.331", "H 0.351 -0.561 -1.847", "H 1.831 -3.414 -1.813", "H 1.038 -3.055 0.460", "H 2.593 -1.450 -0.596", "H 1.373 0.581 1.167", "H -0.006 -3.178 4.056", "H -0.408 -2.001 -2.228", "H -0.816 -1.324 3.149", "H 1.763 2.474 0.547", "H 1.873 1.110 -1.850", "H -3.807 0.779 -1.043", "H -0.037 -3.245 2.521", "H 2.585 2.306 1.853", "H -2.545 -0.035 -0.619", "H -0.648 -1.288 -0.722"]}, "run_times": ["search by a learned potential (OrbMol-v2) plus a model of solvation (32 atoms): 710 s on 32 vCPUs (AMD EPYC).", "convergence of saddles, with the descents to their ends, by B3LYP-D4 in C-PCM water, in PySCF, 4 runs (32 atoms): 948 to 1,066 s each on 16 vCPUs (AMD EPYC).", "relaxation of the lowest candidates by B3LYP-D4 in C-PCM water, in PySCF, 6 runs (32 atoms): 52 to 716 s each on 16 vCPUs (AMD EPYC, Intel Xeon).", "vibrations by B3LYP-D4 in C-PCM water, in PySCF, 7 runs (32 atoms): 745 to 1,186 s each on 32 vCPUs (AMD EPYC, Intel Xeon).", "search by a learned potential (OrbMol-v2) plus a model of solvation, 2 runs (12 to 20 atoms): 86 to 636 s each on 16 vCPUs (AMD EPYC, Intel Xeon).", "relaxation of the lowest candidates by B3LYP-D4 in C-PCM water, in PySCF, 4 runs (3 to 12 atoms): 17 to 125 s each on 4 vCPUs (AMD EPYC).", "vibrations by B3LYP-D4 in C-PCM water, in PySCF, 4 runs (3 to 12 atoms): 7 to 187 s each on 4 vCPUs (AMD EPYC).", "relaxation of the lowest candidates by B3LYP-D4 in C-PCM water, in PySCF (20 atoms): 182 s on 8 vCPUs (AMD EPYC).", "vibrations by B3LYP-D4 in C-PCM water, in PySCF (20 atoms): 343 s on 16 vCPUs (AMD EPYC).", "search by a learned potential (OrbMol-v2) plus a model of solvation, 3 runs (3 to 8 atoms): 10 to 155 s each on 4 vCPUs (AMD EPYC).", "def2-TZVPD single points in PySCF, in four functionals in SMD water, and in ωB97M-V also in C-PCM and a vacuum, 7 runs (32 atoms): 719 to 1,196 s each on 8 vCPUs (AMD EPYC, Intel Xeon).", "def2-TZVPD single points in PySCF, in four functionals in SMD water, and in ωB97M-V also in C-PCM and a vacuum, 5 runs (3 to 20 atoms): 18 to 464 s each on 4 vCPUs (AMD EPYC, Intel Xeon)."]}